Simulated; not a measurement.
{"formula": "ZnIn2SnO6", "space_group": "R3", "property": "barrier to an ion's migration", "of": {"ion": "Zn", "charge": 2, "mechanism": "interstitial", "path": "the easiest"}, "method": {"name": "r²SCAN in a supercell, on paths from nudged elastic bands in the learned potential PET-MAD", "program": "The DFT code, with UPET 0.3.1 and ASE 3.30 for the paths", "known_error": "For insulators' own interstitials we have compared only four barriers with measurements, and plain r²SCAN was 0.2 to 0.4 eV too low for F in three fluorites, and 0.06 for Ag in AgBr; the highest of those barriers is about 1.0 eV."}, "notes": ["The barrier is the least energy, above the lowest form of one isolated interstitial, at which the hops that were found join into an endless path. The energy to make the interstitial, its binding to other defects, and zero-point motion are left out.", "The supercell has 80 atoms and repeats every 10.8 Å, with the crystal's lattice held. The interstitial is made by adding Zn²⁺, against a uniform background charge, so no polaron goes with it.", "The potential's own figures, the hops' lengths, the neighbours at the saddle and the size corrections come from structures that the learned potential PET-MAD relaxed and DFT didn't. The potential was trained on r²SCAN, and has no notion of charge.", "Each energy has its own size correction, for the strain between the defect and its periodic copies, which the potential finds in a cell of 320 atoms.", "The search follows a limited number of forms and hops, and can miss a lower path.", "Fixed settings of the search for hops, unless a run says otherwise: BFGS relaxes the defect's forms to 0.015 eV/Å or for 150 steps, whichever comes first. Each hop is first relaxed halfway along, in up to 5 of the roomiest ways past the atoms in between. Only hops that may bear on a barrier, and a few more, get a band, by one of those ways. Another way gets one only if its middle lies below that band's top, so a lower way can be missed. A band starts with 5 to 9 images between its ends, and has springs of 1 eV/Å² and the improved tangent. FIRE moves it to 0.3 eV/Å or for 25 steps, and then, with its top image climbing and looser limits for the others, to 0.04 eV/Å or for 80 steps. A band that passes a resting place is split there. A top image that hasn't settled is then moved on its own, by BFGS. A hop is given up if its ends relax to other places, if over 0.12 eV/Å is left on its top image, or if an atom jumps over 2.2 Å between images. In a larger cell BFGS relaxes each form and saddle to 0.01 eV/Å or for 110 steps, with a saddle kept from moving along its unstable mode, or along its band if none is found. It counts as lost there if its fastest atom's distance to one of its 4 nearest neighbours changes by over 0.3 Å. Any band still running 120 minutes into the search is stopped, and so is any relaxation at 180 minutes.", "Fixed settings of the denser bands in PET-MAD: up to 12 hops that still have no saddle, and may decide the easiest path or the barrier that was asked for, get such bands from two starts, and keep the lower. Those have 7 to 35 images between their ends, whatever number the run has set, and springs of 5 eV/Å². FIRE moves them whole for up to 250 steps, and only then do their top images climb, by BFGS. They are given up 220 minutes into the search, and in this potential the search's other two limits on time are 180 minutes longer than usual.", "Fixed settings of DFT's correction of a hop: it takes up to 10 quasi-Newton steps, which start from the potential's force constants and move no atom over 0.2 Å. They end once the next is predicted to change the energy by under 0.02 eV, or 0.06 after the last that is allowed, and that change is added. A saddle whose first forces reach 0.15 eV/Å (rms) is also tested by a step off it, if any step is left.", "The values leave out spin–orbit coupling.", "The remaining notes are on the crystal's structure and ground state.", "The gap of an oxide of Zn, Cd, In or tetravalent Sn in r²SCAN is often half the real one."], "caution": "Some of these results are doubtful; see the notes after them.", "structure": {"cell": {"a": 5.398, "c": 14.326}, "sites": [["Zn", "3a", 0, 0, 0], ["In", "3a", 0, 0, 0.2199], ["In", "3a", 0, 0, 0.7235], ["Sn", "3a", 0, 0, 0.5121], ["O", "9b", 0.012, 0.7118, 0.6112], ["O", "9b", 0.0198, 0.3137, 0.1135]], "relaxed_in": "r²SCAN", "starting_structure": "a calculated one from the Alexandria database"}, "values": {"barrier_eV": 1.38, "path_crosses_the_crystal": "in the ab plane", "hops_calculated_in_DFT": [{"between": "form B and form B", "length_Å": 5.4, "direction": "along a", "saddle_above_the_lowest_form_eV": 1.38}, {"between": "form A and form B", "atoms_move_by_Å": [3.13, 1.73], "saddle_above_the_lowest_form_eV": 1.42}, {"between": "form B and form B", "atoms_move_by_Å": [3.14, 3.13], "saddle_above_the_lowest_form_eV": 1.45}, {"between": "form A and form B", "length_Å": 3.73, "saddle_above_the_lowest_form_eV": 1.51}], "neighbours_of_the_moving_ion": {"at_the_limiting_saddle": "3 O at 1.84 to 2.02 Å, 1 more O at 2.19 Å and 2 In at 2.58 to 2.98 Å", "nearest_other_atom_there": "Zn at 2.48 Å", "nearest_O_there_had_they_not_moved": "1.53 to 2.29 Å"}, "size_correction_in_the_barrier_eV": 0.07, "by_the_learned_potential_alone": {"barrier_eV": 1.37, "energies_along_the_limiting_hop_without_size_correction_eV": [0.18, 0.75, 1.3, 0.87, 0.0, 0.21, 0.42, 0.27, 0.19, 0.25, 0.42, 0.24, 0.0, 0.86, 1.3, 0.73, 0.18], "limiting_hop_bows_by_Å": 2.2}}, "ground_state": {"method": "r²SCAN", "program": "dft", "energy_above_hull_meV_per_atom": 40, "magnetic_order": "none"}, "notes_on_the_results": {"notes": ["As the potential relaxes it, without DFT, the interstitial can rest in several forms. Form A is at (0.33, 0.67, 0.55), with 6 O at 2.04 to 2.22 Å, 1 In at 2.55 Å and 1 Zn at 2.35 Å. Form B, which is 0.26 eV higher, is at (0.00, 0.00, 0.36), with 6 O at 2.10 to 2.15 Å, 1 In at 2.53 Å and 1 Sn at 2.61 Å.", "The path passes a resting place that DFT didn't calculate, and that the potential, on a structure that it alone relaxed, puts within 0.19 eV of the lowest form. If DFT had it lower than that form, the barrier would be higher by the difference. For the lowest interstitial, the limiting saddle and 2 of the other saddles, DFT's energy is that of a structure which the potential relaxed and DFT didn't, since DFT's forces on it were already small. As the potential relaxes it, the path of the 1.38 eV hop bows 2.2 Å, so there may be other ways between its ends, which weren't followed.", "In the potential, and before any correction for the cell's size, the limiting hop has a resting place on the way, 1.30 eV below the saddle.", "On the potential's interstitial and saddle, r²SCAN found forces of 0.07 eV/Å (rms), for which the change from relaxing, under 0.02 eV, was only estimated.", "Of 11 candidate hops, the potential has a finished band for each. With no correction for the cell's size, it has the limiting hop's top at 1.30 eV. The lowest hops that this calculation left to the potential are one from form A to form B, in which 2 atoms move together, by 5.10 and 1.73 Å, with its top at 1.88 eV by a path that bows 3.1 Å; one from form B to form B, of 5.70 Å along ⟨−1 1 1⟩, at 1.89 eV by a path that bows 2.7 Å; one from form A to form B, in which 2 atoms move, but not in step, by 4.36 and 3.13 Å, at 1.89 eV by a path that bows 3.5 Å.", "Joining hops into one network in all three directions takes 1.95 eV, by a calculation that rests partly on structures which only the potential relaxed. As the potential relaxes it, the path of the 1.95 eV hop bows 2.8 Å, so there may be other ways between its ends, which weren't followed.", "In the supercell the potential has 1.30 eV for the saddle that limits its own easiest path, and on the same structures, with no atom moved, a second potential, PET-OMat, has 1.33 eV."]}, "run_times": {"this_property": ["The learned potential PET-MAD, relaxations and nudged elastic bands for an interstitial's hops, then single points of the smaller cell in PET-OMat (81 atoms, at least 11 paths, minima and saddles relaxed again with 321 atoms): 2.2 h on 16 vCPUs (AMD EPYC).", "The learned potential PET-MAD, finite-difference Hessian to precondition DFT's steps, 5 runs (81 atoms): 50 to 85 s each on 4 vCPUs, summing to 5.5 min.", "r²SCAN single point, 6 runs (81 atoms, 1 k-point, charged cell): 15 to 24 s each on 4 vCPUs (AMD EPYC), summing to 2.1 min.", "Together these used 36 vCPU-hours."]}}